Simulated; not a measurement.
{"formula": "FeAmO3", "space_group": "Pnma", "property": "band gap", "method": {"name": "HSE06, without phonons or spin–orbit coupling", "program": "our DFT code", "known_error": "We have no test on such magnets, and in our tests on four magnetic dioxides of actinides HSE06 missed the measured gap by 0.3 eV on average."}, "notes": ["The least direct gap is taken within one spin.", "With americium this gap may depend on the code: in our one test, of its diiodide, VASP's was 0.4 eV narrower than our DFT code's.", "HSE06 can hold up moments and open a false gap in a compound that is really a metal, as many with one d electron or a mixed valence are.", "Excitations within a partly filled d shell can absorb light far below this gap.", "Spin–orbit coupling, which is left out, splits a partly filled f shell, and may change this gap markedly.", "Coordinates of k are in the reciprocal axes of the conventional cell.", "The remaining notes are on the crystal's structure and ground state.", "Nearly all the compounds of Am from which the hull is built are copies of like elements' compounds, so a missing competing phase is likelier than usual.", "A partly filled 5f shell has several states in r²SCAN, and a calculation can end in one that is up to 0.1 eV per atom above the lowest, with another gap and another ranking of the magnetic orders. In our tests against measurement, r²SCAN bound trivalent americium too weakly, by about 0.8 eV for each Am atom, and tetravalent by 0.4. So it can make americium divalent where it really isn't.", "The ground state's moments on americium are the spins alone, without the orbital moments that spin–orbit coupling brings. In trivalent americium, the usual kind, the orbital moment cancels the spin, so americium may really have no moment.", "r²SCAN puts the filled 5f levels of americium too high and the empty ones too low, so the real gap may be much wider than r²SCAN's, as it was by 1.5 to 2 eV in our tests of three dioxides.", "r²SCAN+U can choose the wrong magnetic order, or give one to a crystal that really has none."], "caution": "The crystal's structure or ground state is in some doubt; see the notes after the results.", "structure": {"cell": {"a": 5.565, "b": 7.787, "c": 5.455}, "sites": [["Fe", "4a", 0, 0, 0], ["Am", "4c", 0.0432, 0.25, 0.4965], ["O", "4c", 0.477, 0.25, 0.5783], ["O", "8d", 0.1914, 0.5379, 0.6912]], "relaxed_in": "r²SCAN+U (U = 2.5 eV on Fe)", "starting_structure": "a guess, made by putting other elements into another crystal's structure, with its cell estimated from like compounds, by learned potentials and a fit to DFT's volumes"}, "values": {"band_gap_eV": 2.76, "gap_type": "indirect", "valence_top_at": "Γ", "conduction_bottom_at": "zone-boundary point k = (0.5, 0.5, 0.5)", "least_direct_gap_eV": 2.85, "least_direct_gap_at": "Γ", "band_gap_with_spin_orbit_eV": null, "sizes_of_the_largest_moments_within_atomic_spheres_μB": {"Am": 5.44, "Fe": 3.98}}, "ground_state": {"method": "r²SCAN+U", "program": "our DFT code", "energy_above_hull_meV_per_atom": 16, "band_gap_eV": 0.32, "band_gap_with_spin_orbit_eV": 0.23, "magnetic_order": "ferrimagnetic"}, "notes_on_the_results": {"notes": ["Both edges belong to the majority spin.", "HSE06 with spin–orbit coupling isn't set up here for magnets. The change that the coupling makes in r²SCAN+U would leave a gap of 2.67 eV, but what it does to this partly filled shell there needn't hold in HSE06.", "The remaining notes are on the crystal's structure and ground state.", "The lowest calculated mixture of competing phases rests on the fitted energy of Fe, with which that metal's compounds are usually off by 0.1 eV for each of its atoms, and seldom by over 0.3. Alloys and other metal-rich compounds of Fe are left out in r²SCAN+U, and one of them might lower the mixture."]}, "run_times": {"this_property": ["Our DFT code, HSE06 single point with band energies, 2 runs (20 atoms, 36 k-points, bands at 6 k-points, spin-polarised): 10 to 12 min each on 16 vCPUs (Intel Xeon).", "Our DFT code, PBEsol+U single point, 2 runs (20 atoms, 12 k-points, spin-polarised): 20 to 26 s each on 4 vCPUs (Intel Xeon).", "Our DFT code, PBEsol+U search for the lowest filling of the orbitals (20 atoms, 12 k-points, spin-polarised, light settings): 3.0 min on 4 vCPUs (Intel Xeon).", "Together these used 6.2 vCPU-hours."]}}